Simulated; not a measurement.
{"formula": "CaWO4", "space_group": "I4_1/a", "property": "relaxed structure and ground state", "method": {"name": "PBE+U (U = 6.2 eV on W)", "program": "dft", "in_general": "The crystal is relaxed with density functional theory in a plane-wave PAW code, using PBE+U, with spin. That is PBE, a GGA functional, with Dudarev's U of 2.4 eV on V, 2.8 eV on Cr, 3.9 eV on Mn, 3.5 eV on Fe, 3.32 eV on Co, 6.2 eV on Ni, 4.38 eV on Mo and 6.2 eV on W. DFT starts from a learned potential's guess (PET-MAD or PET-OMat) where that lies near the starting structure, and from the starting structure too where the guess goes far. A few collinear magnetic orders are tried wherever a moment survives, and the relaxation keeps the starting symmetry unless such an order, or an order of the orbitals, lowers it. All this is at 0 K, for perfectly ordered crystals, without zero-point energy, spin–orbit coupling or long-range dispersion forces. Each U acts on the metal's d orbitals, made orthogonal to its neighbours' orbitals. The values are those that Wang et al. use (2021, Sci. Rep. 11, 15496), but we refitted V's, Cr's and Fe's to measured enthalpies, since theirs act on other orbitals and are too strong on these. With a U the d electrons can settle in several states, so the DFT code searches for the lowest within the cell. Where its orbitals have less symmetry than the crystal, the atoms are free to follow.", "caveats": ["The reference energies of O₂, F₂, Cl₂ and each metal with a U, and most values of U, were fitted to measured formation enthalpies, which may have included this crystal's."]}, "values": {"volume_Å3_per_atom": 13.51, "density_g_per_cm3": 5.9, "formation_energy_eV_per_atom": -2.764, "band_gap_eV": 4.26, "least_direct_gap_eV": 4.26, "magnetic_order": "none"}, "structure": {"origin_choice": 2, "cell": {"a": 5.309, "c": 11.503}, "sites": [["Ca", "4a", 0, 0.25, 0.125], ["W", "4b", 0, 0.25, 0.625], ["O", "16f", 0.1516, 0.0085, 0.7103]], "relaxed_in": "PBE+U (U = 6.2 eV on W)", "starting_structure": "a measured one from the Crystallography Open Database", "before_relaxation": {"space_group": "I4_1/a", "origin_choice": 2, "cell": {"a": 5.243, "c": 11.374}, "sites": [["Ca", "4a", 0, 0.25, 0.125], ["W", "4b", 0, 0.25, 0.625], ["O", "16f", 0.1488, 0.0038, 0.7159]]}}, "measured": ["Measured at an unlisted temperature: a = 5.243 Å and c = 11.374 Å (Hazen et al., Journal of Physics and Chemistry of Solids, 1985; COD 9009627). The relaxed volume is 3.7% larger. In the measured cell, the relaxed fractional coordinates put every atom within 0.07 Å of its measured place."], "notes_on_the_results": {"notes": ["Relaxed CaWO₄: space group I4_1/a, 12 atoms in the primitive cell, 13.51 Å³ per atom, 5.90 g/cm³", "Neighbours: Ca has 8 O (4 at 2.47 and 4 at 2.50 Å) [CaO₈ triangular dodecahedron]. W has 4 O at 1.80 Å [WO₄ tetrahedron, angles 107 to 114°]. O has 1 W at 1.80 Å and 2 Ca at 2.47 and 2.50 Å. The shortest Ca–W distance is 3.75 Å, Ca–Ca 3.91 Å and W–W 3.91 Å.", "Formation energy: −2.764 eV per atom, from fcc Ca (space group Fm-3m), W's fitted energy and O₂'s fitted energy.", "Magnetism: no moments survive from a start with parallel spins.", "Occupations of the d shells' natural orbitals, out of 1 for each spin, with U = 6.2 eV on W: W, 0.38, 0.37 × 3, 0.35 in both spins.", "Band gap (PBE+U): 4.26 eV, direct, at Γ."]}, "run_times": {"this_calculation": ["PBE+U single point, 2 runs (12 atoms): 8 s (75 k-points, spin-polarised) and 10 s (245 k-points) on 4 vCPUs (Intel Xeon).", "PBE+U relaxation (12 atoms, 75 k-points, 6 steps): 17 s on 4 vCPUs (Intel Xeon).", "PBE+U single point with band energies, 2 runs (12 atoms, 245 k-points): 8 s (bands at 3 k-points) and 31 s (bands at 80 k-points) on 4 vCPUs (Intel Xeon).", "Together these used 4.9 vCPU-minutes."]}}